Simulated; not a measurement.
{"formula": "Ra2OI2", "space_group": "Ibam", "property": "electric field gradients and quadrupole couplings", "method": {"name": "r²SCAN+rVV10", "program": "dft", "known_error": "In our tests on 74 crystals, 83 quadrupole couplings of various elements lay typically 10% from the measured ones, and within 25% four times in five, though small ones can be far off."}, "notes": ["The gradients are for atoms at rest. Vzz is the tensor's principal value of largest size. A coupling is the size of eQVzz/h, for the isotope's tabulated quadrupole moment Q (Stone, IAEA, INDC(NDS)-0833, 2021).", "Spin–orbit coupling is left out, which can move the gradients at and beside I. In our tests it moved some heavy elements' by next to nothing, and Bi's in Bi₂Se₃ by over half.", "We haven't compared a gradient at Ra with measurement, so the known error doesn't cover it.", "The remaining notes are on the crystal's structure and ground state.", "Nearly all the compounds of Ra from which the hull is built are copies of like elements' compounds, so a missing competing phase is likelier than usual.", "The gap in r²SCAN+rVV10 is typically 20 to 30% too narrow, by our tests."], "values": {"sites": {"Ra": {"Vzz_1e21_V_per_m2": 35.0, "asymmetry": 0.38}, "O": {"Vzz_1e21_V_per_m2": -0.7, "asymmetry": 0.16, "isotope": "17O", "quadrupole_coupling_size_MHz": 0.432, "highest_NQR_line_MHz": 0.129}, "I": {"Vzz_1e21_V_per_m2": 5.78, "asymmetry": 0.54, "Vzz_axis": "at 24° to its shortest bond (to Ra)", "isotope": "127I", "quadrupole_coupling_size_MHz": 96.2, "highest_NQR_line_MHz": 27.5}}}, "structure": {"cell": {"a": 7.592, "b": 14.398, "c": 6.977}, "sites": [["Ra", "8j", 0.1753, 0.0953, 0], ["O", "4a", 0, 0, 0.25], ["I", "8j", 0.1626, 0.3509, 0]], "relaxed_in": "r²SCAN+rVV10", "starting_structure": "a guess, made by putting other elements into another crystal's structure, with its cell estimated from like compounds, by learned potentials and a fit to DFT's volumes"}, "ground_state": {"method": "r²SCAN+rVV10", "program": "dft", "energy_above_hull_meV_per_atom": 0, "magnetic_order": "none"}, "notes_on_the_results": {"notes": ["By Löwdin's projections, I's p orbital along the axis of Vzz holds 1.76 electrons, and the two across it 1.78 each on average. These counts move charge from anions to cations, so they compare only between sites with like neighbours, and to about 0.03 electron. In our tests an imbalance of under 0.2 electron followed the gradient poorly."]}, "run_times": {"this_property": ["r²SCAN+rVV10 single point with electric field gradients (10 atoms, 120 k-points): 48 s on 4 vCPUs (Intel Xeon).", "r²SCAN+rVV10 single point (10 atoms, 120 k-points): 54 s on 4 vCPUs (Intel Xeon).", "Together these used 6.8 vCPU-minutes."]}}